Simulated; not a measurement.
{"formula": "Ti5S4", "space_group": "I4/m", "property": "phonon-limited electrical resistivity", "method": {"name": "Harmonic phonons and their coupling to the electrons by linear response in r²SCAN, without spin–orbit coupling, and then the Boltzmann equation, whose result our own script scales to the converged plasma energy", "program": "dft", "known_error": "In our tests it gave 0.35 to 1.6 times the measured resistivities of 37 compounds, and typically 0.85 times."}, "notes": ["The mesh of phonons stands for a supercell 17 Å wide. The electrons' smearing of 0.4 eV, with which the phonons were calculated, can hide a weak charge-density wave. For the sums over the Fermi surface, the phonons and their coupling were interpolated onto a much denser mesh.", "The resistivity that is given without an axis is the inverse of the conductivity's mean over directions, the mean free path is a mean too, and the plasma energy a root mean square.", "In our tests on 20 superconductors, λ in r²SCAN was typically 1.5 times the value inferred from experiment."], "caution": "Some of these results are doubtful; see the notes after them.", "values": {"resistivity_300K_microohm_cm": 130, "resistivity_by_axis_300K_microohm_cm": {"a": 120, "c": 140}, "resistivity_rise_300K_percent_per_K": 0.39, "resistivity_77K_microohm_cm": 13, "resistivity_of_8nm_wire_along_best_of_three_axes_300K_microohm_cm": 150, "current_weighted_mean_free_path_300K_nm": 1.8, "drude_lifetime_300K_fs": 6.8, "electronic_thermal_conductivity_by_wiedemann_franz_300K_W_per_m_K": 5.7, "plasma_energy_eV": 2.4, "plasma_energy_by_axis_eV": {"a": 2.4, "c": 2.2}, "root_mean_square_fermi_speed_1e6_m_per_s": 0.19, "states_of_both_spins_at_fermi_level_per_eV_per_atom": 0.98, "electron_phonon_coupling_lambda": 0.78, "transport_electron_phonon_coupling": 0.77, "phonon_energy_below_which_half_of_the_transport_coupling_lies_meV": 25, "phonon_energy_below_which_half_of_the_resistivity_at_77K_lies_meV": 20}, "structure": {"cell": {"a": 9.378, "c": 3.366}, "sites": [["Ti", "2a", 0, 0, 0], ["Ti", "8h", 0.301, 0.3739, 0], ["S", "8h", 0.063, 0.2624, 0]], "relaxed_in": "r²SCAN", "starting_structure": "a calculated one from the Open Quantum Materials Database"}, "ground_state": {"method": "r²SCAN", "program": "dft", "energy_above_hull_meV_per_atom": 84, "magnetic_order": "none"}, "notes_on_the_results": {"notes": ["The density of states is averaged over much less than 0.1 eV, and a mean over that range differs from it.", "In μΩ cm, the resistivity is 1207 times the transport coupling, λ_tr, over the square of the plasma energy in eV, times 0.91 for how fully 300 K excites the phonons, and times 0.85 for the rest: the current favours the states that scatter least, and the bands change within kT of the Fermi level. The rise with temperature and the value at 77 K are by Ziman's formula, which at 77 K lay 10 to 80% above the full Boltzmann equation in our tests.", "The mean free path is so short that a real crystal's resistivity would begin to saturate, below the value given. The wire is a square one along b, the best of three directions at right angles, whose walls scatter every electron diffusely. Wires in other directions may differ: in our two tests on cubic metals, they gave up to 7% more in NiAl, and about twice as much in ReO₃.", "The mean free path isn't scaled to the converged plasma energy, and its convergence with the mesh for the Fermi surface wasn't checked. With an eighth of the points on the mesh for the Fermi surface, the resistivity comes out within 1%, and the wire's differs by 1%. The density of states on the mesh for the Fermi surface is 4% above the converged one, so λ is probably about as much too high. The figure that is given for the states at the Fermi level is the converged one, and not the mesh's. The phonons' own mesh wasn't refined.", "The Fermi level lies on a narrow peak, where the density of states is 31% above its mean over about 0.2 eV either way. The smeared phonons don't feel that peak, and scattering would wash it out, so λ may be too high. Spin fluctuations are left out, and if they are strong here they would add to the resistivity."]}, "run_times": {"this_property": ["r²SCAN single point, 2 runs (9 atoms): 9 s (81 k-points) and 11 s (648 k-points) on 4 vCPUs (Intel Xeon).", "r²SCAN relaxation (9 atoms, 324 k-points, 2 steps): 8 s on 4 vCPUs (AMD EPYC 9R45).", "r²SCAN DFPT electron–phonon coupling with its ground state, Boltzmann resistivity and Eliashberg equations (9 atoms, 192 k-points, 24-point q-mesh, 3,000-point fine k- and q-mesh): 8.6 min on 60 vCPUs (Intel Xeon).", "Together these used 8.6 vCPU-hours."]}}